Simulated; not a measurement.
{"formula": "NaAuP", "space_group": "C2/m", "property": "plasma frequency and Fermi velocity", "method": {"name": "r²SCAN", "program": "The DFT code and BoltzTraP2 26.3.1", "known_error": "In our tests on 28 metals, its plasma frequencies missed the measured ones by 13% in the median and were mostly too high, most of all in the magnets Fe and FeSn, at 1.7 and 2.6 times the measured."}, "notes": ["BoltzTraP2 interpolated the bands from 1152 irreducible k-points. The sums over the Fermi surface are at 300 K, without spin–orbit coupling. The plasma frequency is Drude's, unscreened. All electrons are taken to have one mean free path λ, which isn't calculated. Correlations that make electrons heavier are left out."], "caution": "Some of these results are doubtful; see the notes after them.", "structure": {"cell": {"a": 9.089, "b": 5.723, "c": 6.083, "beta": 125.04}, "sites": [["Na", "4i", 0.1225, 0, 0.358], ["Au", "4e", 0.25, 0.25, 0], ["P", "4i", 0.4942, 0, 0.3101]], "relaxed_in": "r²SCAN", "starting_structure": "a calculated one from the Open Quantum Materials Database"}, "values": {"plasma_frequency_eV": 1.49, "rms_fermi_velocity_1e5_m_per_s": 5.94, "resistivity_times_mean_free_path_1e-16_ohm_m2": 138, "lowest_plasma_frequency_eV": 0.7, "highest_plasma_frequency_eV": 2.37, "resistivity_times_mean_free_path_along_best_axis_1e-16_ohm_m2": 58.9, "resistivity_times_mean_free_path_along_worst_axis_1e-16_ohm_m2": 489}, "ground_state": {"method": "r²SCAN", "program": "dft", "energy_above_hull_meV_per_atom": 38, "magnetic_order": "none"}, "notes_on_the_results": {"notes": ["The plasma frequency is 2.37 eV along b, 0.75 at 6° from c and 0.70 at 6° from the normal to the bc plane, with a root mean square of 1.49. On their own k-mesh, these sums have 0.052 states per eV and atom at the Fermi level.", "The resistivity times λ is 58.9 × 10⁻¹⁶ Ω m² along b, 372 at 13° from c and 489 at 13° from the normal to the bc plane, with a harmonic mean of 138.", "In this method it has few carriers, whose number rests on a slight overlap of the bands, so these figures are only rough."]}, "run_times": {"this_property": ["r²SCAN single point with band energies (6 atoms, 336 k-points, bands at 165 k-points): 17 s on 4 vCPUs (Intel Xeon).", "r²SCAN single point with band energies, 4 runs (6 atoms, 336 k-points): from 5 s (bands at 320 k-points) to 14 s (bands at 433 k-points) on 16 vCPUs, summing to 39 s.", "BoltzTraP2, band interpolation and Boltzmann transport, 3 runs (6 atoms, 2 bands): from 4 s (165 irreducible k-points) to 10 s (1,152 irreducible k-points) on 4 vCPUs (AMD EPYC), summing to 19 s.", "Together these used 13 vCPU-minutes."]}}